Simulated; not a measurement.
{"material": "NbRh₃ on ZnO(0001)", "family": "contacts to zinc oxide and gallium oxide", "design": {"semiconductor": "ZnO", "face": "(0001)", "contact": "NbRh3"}, "name": "NbRh₃ on ZnO(0001)", "semiconductor": "ZnO", "semiconductor_face": "(0001)", "contact": "NbRh3", "contact_structure": "relaxed from COD 1539040", "contact_space_group": "Pm-3m", "spin": "none, so any magnetic order is left out", "terminating_element": null, "segregated_element": null, "method": "Periodic cells of alternating semiconductor and contact, each with two interfaces and its own orientation of the contact, which takes the strain. The learned potential PET-MAD chose each cell's endings and arrangement. Our DFT code then relaxed all but the semiconductor's middle in r²SCAN (PAW, 480 eV). A barrier joins r²SCAN's Fermi level to the bulk's HSE06 band edges through the electrostatic potential in that middle, with spin–orbit coupling in the valence edge. It is the named face's, and the interface energy is the mean of that face's and the opposite one's. The interface energy is against the bulk semiconductor and the strained contact, whose strain energy is the learned potential's, at the chemical potentials given, which are in the middle of any range that is left free, and against the pure element for any added atoms. That with no reservoir has each cell at the potentials that favour it least, of those that the two crystals allow. A relaxation has settled once its forces are under 0.12 eV/Å and the next step promises under 0.03 eV, or once they are under 0.35 eV/Å and two steps have gained under 0.03 eV.", "check_against_measurements": {"summary": "This method failed its comparison with measurements on such contacts. Against published electron barriers of 28 contacts on ZnO and β-Ga₂O₃, it was 0.57 eV off (root mean square), and 0.28 eV too low on average. The difference between two contacts was 0.75 eV off, which is worse than the 0.25 eV of predicting none, as it makes barriers vary with the metal far more than measured ones do. Compounds and interface energies are unchecked. That comparison came before the search was made to favour stoichiometric faces, and a rerun of most of its cases was still worse than predicting none. The calculated gaps of ZnO and β-Ga₂O₃ are only 2.50 and 4.19 eV, against a measured 3.35 (as quoted in Allen's thesis, University of Canterbury, 2008) and 4.88 (as quoted by Mock et al., Physical Review B 96, 245205, 2017), so hole barriers are probably too low. So these values are this method's, and aren't known to be a real contact's.", "properties": {}}, "notes": ["on this polar face the barrier is rough, as the potential's slope in the semiconductor's middle is followed in a straight line to the face", "every interface is clean and at 0 K; the search lets the outer 3 to 4 Å of each crystal mix, which for a reactive metal can take up most or all of the contact, as that may be only 11 Å thick", "the search is short and can miss the lowest arrangement, and the barriers have no image lowering or band bending", "the k-mesh is shifted to leave out the zone's centre, so states at a band's very edge aren't sampled; a negative barrier means that the Fermi level lies in the band, and its size is rough", "VASP supplied the band edges' small steps from the k-mesh to the true extrema, and the spin–orbit shift", "in choosing the cells, any more or less O than a stoichiometric face has was priced at whichever end of the semiconductor's range of chemical potentials favours it least", "the search could add or remove outer atoms, so the element that meets the contact needn't be the one that usually ends this face"], "caution": "Some of these results are doubtful; see the notes after them.", "electron_barrier_eV": 0.25, "hole_barrier_eV": 2.25, "hse06_band_gap_eV": 2.5, "interface_energy_J_per_m2": 1.37, "interface_energy_with_no_reservoir_J_per_m2": 1.86, "values_are": "means over the cells", "cells_without_a_result": 0, "barrier_standard_error_eV": 0.23, "barrier_standard_error_is": "from these cells' scatter", "chemical_potentials_against_the_elements_eV": {"Zn": -1.64, "O": -1.64, "Nb": -1.15, "Rh": -0.38}, "cells": [{"contact_face": "(100)", "contact_strains_percent": [2.6, -1.3], "area_angstrom2": 45.4, "formula": "Nb13O45Rh36Zn45", "electron_barrier_eV": 0.48, "hole_barrier_eV": 2.02, "interface_energy_J_per_m2": 1.46, "rough_electron_barrier_at_the_opposite_face_eV": -0.46, "k_mesh": [6, 4, 1], "largest_force_eV_per_angstrom": 0.112, "relaxation_settled": true, "thickest_mixed_layer_angstrom": 0.8, "contact_atoms": 49, "contact_atoms_over_3.6_angstrom_from_the_semiconductors": 33, "structure_from_the_learned_potential": {"lattice_angstrom": [[0.0, 5.61, 0.0], [-8.097, -2.805, 0.0], [-2.162, -1.94, 39.363]], "species": ["Rh", "Rh", "Rh", "Rh", "Rh", "Rh", "Rh", "Rh", "Nb", "Nb", "Rh", "Nb", "O", "O", "O", "O", "O", "Zn", "Zn", "Zn", "Zn", "Zn", "O", "O", "O", "O", "O", "Zn", "Zn", "Zn", "Zn", "Zn", "O", "O", "O", "O", "O", "Zn", "Zn", "Zn", "Zn", "Zn", "O", "O", "O", "O", "O", "Zn", "Zn", "Zn", "Zn", "Zn", "O", "O", "O", "O", "O", "Zn", "Zn", "Zn", "Zn", "Zn", "O", "O", "O", "O", "O", "Zn", "Zn", "Zn", "Zn", "Zn", "O", "O", "O", "O", "O", "Zn", "Zn", "Zn", "Zn", "Zn", "O", "O", "O", "O", "O", "Zn", "Zn", "Zn", "Zn", "Zn", "O", "O", "O", "O", "O", "Nb", "Zn", "Zn", "Zn", "Zn", "Zn", "Rh", "Rh", "Rh", "Rh", "Rh", "Rh", "Nb", "Nb", "Nb", "Rh", "Rh", "Rh", "Rh", "Rh", "Rh", "Rh", "Rh", "Rh", "Nb", "Nb", "Nb", "Rh", "Rh", "Rh", "Rh", "Rh", "Rh", "Rh", "Rh", "Rh", "Nb", "Nb", "Nb", "Rh", "Rh", "Rh"], "cartesian_positions_angstrom": [[-5.668, -1.438, -14.627], [-5.668, 1.371, -14.628], [-2.949, 1.394, -14.622], [-0.29, 1.398, -14.617], [-2.944, 4.162, -14.608], [-0.295, 4.158, -14.601], [-7.034, 2.764, -12.811], [-4.305, -0.04, -12.816], [-6.896, -0.032, -12.73], [-4.421, 2.771, -12.731], [-1.635, 2.756, -12.7], [-1.614, 0.033, -12.671], [-2.999, -0.021, -10.909], [-0.228, -0.022, -10.909], [-6.661, -0.041, -10.696], [-4.672, 2.764, -10.698], [-1.614, 2.755, -10.586], [-4.844, -0.889, -10.316], [-6.482, 1.914, -10.312], [-3.158, 1.733, -10.016], [-0.074, 1.731, -10.013], [-1.616, 4.535, -9.908], [-4.843, -0.899, -8.33], [-6.489, 1.905, -8.326], [-3.244, 1.843, -8.091], [-8.089, -0.962, -8.088], [-1.618, 4.656, -8.015], [-4.886, 2.846, -7.591], [-6.447, 0.04, -7.59], [-8.047, 2.774, -7.454], [-3.288, -0.03, -7.456], [-1.619, 2.752, -7.42], [-6.465, 0.013, -5.616], [-3.257, -0.004, -5.517], [-4.871, 2.818, -5.617], [0.018, -0.004, -5.515], [-1.62, 2.798, -5.484], [0.029, 1.879, -4.891], [-4.881, -0.946, -4.89], [-6.455, 1.859, -4.89], [-1.62, 4.684, -4.883], [-3.268, 1.878, -4.891], [0.0, 1.87, -2.929], [-4.858, -0.935, -2.929], [-6.478, 1.87, -2.929], [-1.619, 4.675, -2.929], [-3.239, 1.87, -2.929], [-6.478, 0.0, -2.296], [-3.239, 0.0, -2.296], [-4.858, 2.805, -2.296], [0.0, 0.0, -2.296], [-1.619, 2.805, -2.296], [-6.478, 0.0, -0.316], [-3.239, 0.0, -0.316], [-4.858, 2.805, -0.316], [0.0, 0.0, -0.316], [-1.619, 2.805, -0.316], [0.0, 1.87, 0.316], [-4.858, -0.935, 0.316], [-6.478, 1.87, 0.316], [-1.619, 4.675, 0.316], [-3.239, 1.87, 0.316], [0.0, 1.87, 2.296], [-4.858, -0.935, 2.296], [-6.478, 1.87, 2.296], [-1.619, 4.675, 2.296], [-3.239, 1.87, 2.296], [-6.478, 0.0, 2.929], [-3.239, 0.0, 2.929], [-4.858, 2.805, 2.929], [0.0, 0.0, 2.929], [-1.619, 2.805, 2.929], [-6.479, -0.004, 4.918], [-3.228, 0.004, 4.906], [-4.846, 2.806, 4.92], [-0.014, 0.001, 4.92], [-1.631, 2.809, 4.906], [-0.02, 1.879, 5.515], [-4.84, -0.925, 5.515], [-6.479, 1.876, 5.489], [-1.633, 4.662, 5.55], [-3.227, 1.858, 5.55], [-4.833, -0.909, 7.504], [-0.026, 1.894, 7.504], [-6.479, 1.89, 7.49], [-3.233, 1.842, 7.536], [-1.627, 4.647, 7.537], [-6.48, 0.017, 8.019], [-4.835, 2.814, 8.025], [-0.027, 0.008, 8.028], [-1.636, 2.798, 8.242], [-3.226, -0.006, 8.243], [-6.482, -0.193, 10.01], [-4.984, 2.957, 10.032], [-7.969, -2.659, 10.035], [-1.846, 2.668, 10.185], [-3.011, -0.137, 10.186], [-6.478, -1.873, 10.87], [-3.444, 3.693, 11.134], [-1.413, 0.89, 11.135], [-3.917, 0.879, 11.542], [-0.941, 3.686, 11.542], [-6.478, 0.866, 11.663], [-5.131, 2.291, 13.22], [-7.824, 2.29, 13.224], [-5.121, -0.644, 13.237], [-7.831, -0.645, 13.234], [-2.436, 2.245, 13.285], [-2.419, -0.559, 13.286], [-6.478, 0.841, 14.998], [-3.766, 3.639, 15.1], [-1.093, 0.835, 15.1], [-3.791, 0.828, 15.126], [-1.065, 3.632, 15.126], [-6.477, -1.974, 15.135], [-2.428, -0.567, 17.062], [-7.823, -0.558, 17.053], [-5.134, 2.234, 17.052], [-5.132, -0.557, 17.054], [-2.429, 2.238, 17.064], [-7.821, 2.234, 17.053], [-3.787, 3.644, 18.934], [-1.072, 0.838, 18.939], [-6.478, 0.837, 18.944], [-3.778, 0.835, 18.969], [-1.081, 3.641, 18.972], [-6.479, -1.968, 18.971], [-2.43, -0.565, 20.893], [-7.828, -0.565, 20.902], [-5.129, 2.242, 20.892], [-5.128, -0.566, 20.896], [-2.43, 2.241, 20.892], [-7.829, 2.238, 20.903], [-3.779, 3.641, 22.789], [-1.092, 0.841, 22.768], [-6.468, 0.842, 22.77], [-3.779, 0.84, 22.804], [-1.086, 3.639, 22.822], [-6.475, -1.971, 22.821]]}, "structure_relaxed_in_r2scan": {"lattice_angstrom": [[0.0, 5.61, 0.0], [-8.097, -2.805, 0.0], [-2.162, -1.948, 39.377]], "species": ["Rh", "Rh", "Rh", "Rh", "Rh", "Rh", "Rh", "Rh", "Nb", "Nb", "Rh", "Nb", "O", "O", "O", "O", "O", "Zn", "Zn", "Zn", "Zn", "Zn", "O", "O", "O", "O", "O", "Zn", "Zn", "Zn", "Zn", "Zn", "O", "O", "O", "O", "O", "Zn", "Zn", "Zn", "Zn", "Zn", "O", "O", "O", "O", "O", "Zn", "Zn", "Zn", "Zn", "Zn", "O", "O", "O", "O", "O", "Zn", "Zn", "Zn", "Zn", "Zn", "O", "O", "O", "O", "O", "Zn", "Zn", "Zn", "Zn", "Zn", "O", "O", "O", "O", "O", "Zn", "Zn", "Zn", "Zn", "Zn", "O", "O", "O", "O", "O", "Zn", "Zn", "Zn", "Zn", "Zn", "O", "O", "O", "O", "O", "Nb", "Zn", "Zn", "Zn", "Zn", "Zn", "Rh", "Rh", "Rh", "Rh", "Rh", "Rh", "Nb", "Nb", "Nb", "Rh", "Rh", "Rh", "Rh", "Rh", "Rh", "Rh", "Rh", "Rh", "Nb", "Nb", "Nb", "Rh", "Rh", "Rh", "Rh", "Rh", "Rh", "Rh", "Rh", "Rh", "Nb", "Nb", "Nb", "Rh", "Rh", "Rh"], "cartesian_positions_angstrom": [[-5.665, -1.433, -14.611], [-5.666, 1.37, -14.614], [-2.951, 1.391, -14.628], [-0.283, 1.392, -14.638], [-2.948, 4.18, -14.634], [-0.287, 4.181, -14.618], [-7.024, 2.768, -12.788], [-4.299, -0.066, -12.784], [-6.951, -0.02, -12.775], [-4.386, 2.784, -12.774], [-1.614, 2.769, -12.681], [-1.619, 0.048, -12.674], [-2.99, -0.009, -10.894], [-0.243, -0.008, -10.89], [-6.667, -0.039, -10.735], [-4.673, 2.746, -10.734], [-1.621, 2.752, -10.547], [-4.846, -0.899, -10.332], [-6.498, 1.915, -10.321], [-3.165, 1.735, -10.0], [-0.072, 1.742, -10.004], [-1.619, 4.536, -9.911], [-4.847, -0.907, -8.334], [-6.489, 1.9, -8.326], [-3.251, 1.841, -8.066], [-8.083, -0.964, -8.069], [-1.619, 4.656, -8.004], [-4.891, 2.845, -7.594], [-6.443, 0.039, -7.595], [-8.048, 2.771, -7.458], [-3.289, -0.036, -7.461], [-1.618, 2.753, -7.427], [-6.463, 0.012, -5.61], [-3.259, -0.008, -5.51], [-4.873, 2.818, -5.609], [0.017, -0.007, -5.508], [-1.62, 2.794, -5.478], [0.029, 1.877, -4.903], [-4.882, -0.946, -4.898], [-6.456, 1.859, -4.898], [-1.621, 4.681, -4.894], [-3.268, 1.876, -4.903], [0.0, 1.87, -2.929], [-4.858, -0.935, -2.929], [-6.478, 1.87, -2.929], [-1.619, 4.675, -2.929], [-3.239, 1.87, -2.929], [-6.478, 0.0, -2.296], [-3.239, 0.0, -2.296], [-4.858, 2.805, -2.296], [0.0, 0.0, -2.296], [-1.619, 2.805, -2.296], [-6.478, 0.0, -0.316], [-3.239, 0.0, -0.316], [-4.858, 2.805, -0.316], [0.0, 0.0, -0.316], [-1.619, 2.805, -0.316], [0.0, 1.87, 0.316], [-4.858, -0.935, 0.316], [-6.478, 1.87, 0.316], [-1.619, 4.675, 0.316], [-3.239, 1.87, 0.316], [0.0, 1.87, 2.296], [-4.858, -0.935, 2.296], [-6.478, 1.87, 2.296], [-1.619, 4.675, 2.296], [-3.239, 1.87, 2.296], [-6.478, 0.0, 2.929], [-3.239, 0.0, 2.929], [-4.858, 2.805, 2.929], [0.0, 0.0, 2.929], [-1.619, 2.805, 2.929], [-6.479, -0.004, 4.904], [-3.228, 0.004, 4.896], [-4.848, 2.805, 4.908], [-0.012, 0.0, 4.908], [-1.631, 2.809, 4.896], [-0.019, 1.879, 5.524], [-4.841, -0.925, 5.523], [-6.478, 1.876, 5.503], [-1.632, 4.665, 5.559], [-3.228, 1.86, 5.558], [-4.832, -0.91, 7.492], [-0.028, 1.893, 7.494], [-6.479, 1.882, 7.487], [-3.234, 1.849, 7.527], [-1.626, 4.654, 7.528], [-6.478, 0.011, 8.05], [-4.836, 2.814, 8.053], [-0.024, 0.008, 8.056], [-1.631, 2.806, 8.257], [-3.231, 0.001, 8.258], [-6.48, -0.222, 10.01], [-4.999, 2.955, 10.032], [-7.959, -2.663, 10.039], [-1.826, 2.683, 10.177], [-3.039, -0.122, 10.178], [-6.479, -1.886, 10.907], [-3.442, 3.691, 11.126], [-1.419, 0.886, 11.128], [-3.908, 0.876, 11.582], [-0.95, 3.674, 11.58], [-6.476, 0.854, 11.66], [-5.134, 2.291, 13.238], [-7.821, 2.27, 13.245], [-5.118, -0.635, 13.253], [-7.834, -0.652, 13.245], [-2.437, 2.262, 13.29], [-2.419, -0.542, 13.288], [-6.479, 0.821, 14.986], [-3.766, 3.638, 15.069], [-1.095, 0.826, 15.069], [-3.793, 0.84, 15.145], [-1.064, 3.638, 15.146], [-6.477, -1.978, 15.153], [-2.427, -0.565, 17.069], [-7.826, -0.564, 17.062], [-5.132, 2.235, 17.063], [-5.127, -0.558, 17.062], [-2.432, 2.242, 17.066], [-7.826, 2.235, 17.062], [-3.786, 3.644, 18.928], [-1.073, 0.839, 18.929], [-6.479, 0.839, 18.932], [-3.78, 0.838, 18.977], [-1.08, 3.642, 18.977], [-6.476, -1.964, 18.975], [-2.428, -0.564, 20.894], [-7.827, -0.565, 20.894], [-5.129, 2.242, 20.894], [-5.129, -0.563, 20.903], [-2.427, 2.24, 20.899], [-7.828, 2.241, 20.904], [-3.779, 3.639, 22.791], [-1.088, 0.84, 22.784], [-6.471, 0.842, 22.784], [-3.777, 0.844, 22.807], [-1.08, 3.638, 22.81], [-6.478, -1.965, 22.809]]}}, {"contact_face": "(111)", "contact_strains_percent": [2.6, 2.6], "area_angstrom2": 27.3, "formula": "Nb8O26Rh17Zn26", "electron_barrier_eV": 0.02, "hole_barrier_eV": 2.48, "interface_energy_J_per_m2": 1.28, "rough_electron_barrier_at_the_opposite_face_eV": 0.08, "k_mesh": [6, 6, 1], "largest_force_eV_per_angstrom": 0.149, "relaxation_settled": true, "thickest_mixed_layer_angstrom": 2.3, "contact_atoms": 25, "contact_atoms_over_3.6_angstrom_from_the_semiconductors": 13, "structure_from_the_learned_potential": {"lattice_angstrom": [[0.0, 5.61, 0.0], [-4.858, -2.805, 0.0], [-1.751, -3.39, 37.134]], "species": ["Nb", "Rh", "Rh", "Rh", "Nb", "Rh", "Zn", "Rh", "Zn", "O", "Nb", "O", "O", "Zn", "O", "O", "O", "Zn", "Zn", "Zn", "O", "O", "O", "Zn", "Zn", "Zn", "O", "O", "O", "Zn", "Zn", "Zn", "O", "O", "O", "Zn", "Zn", "Zn", "O", "O", "O", "Zn", "Zn", "Zn", "O", "O", "O", "Zn", "Zn", "Zn", "Zn", "O", "O", "Zn", "O", "Zn", "O", "Zn", "Nb", "O", "Zn", "Rh", "Rh", "Nb", "Rh", "Rh", "Rh", "Rh", "Nb", "Nb", "Rh", "Rh", "Rh", "Nb", "Rh", "Rh", "Rh"], "cartesian_positions_angstrom": [[-0.451, 0.116, -15.3], [-0.402, 2.871, -15.33], [-2.825, 1.498, -15.273], [-2.827, -1.377, -15.297], [-3.555, 0.018, -13.269], [-0.996, 1.401, -13.141], [-3.494, 2.82, -13.133], [-1.133, 4.218, -13.147], [0.081, 1.863, -10.037], [-3.241, -0.004, -10.886], [-1.51, 4.651, -10.828], [-1.594, 2.801, -10.412], [-4.79, 2.753, -10.349], [-3.163, 1.755, -9.951], [-1.652, -0.915, -8.321], [-3.225, 1.841, -8.044], [-4.834, -0.92, -8.107], [-0.06, -0.028, -7.54], [-1.604, 2.88, -7.527], [-3.182, -0.05, -7.448], [-3.233, -0.005, -5.503], [-0.009, -0.002, -5.566], [-1.616, 2.818, -5.56], [-0.011, 1.863, -4.903], [-1.608, 4.671, -4.881], [-3.239, 1.883, -4.91], [0.0, 1.87, -2.929], [-1.619, 4.675, -2.929], [-3.239, 1.87, -2.929], [-3.239, 0.0, -2.296], [0.0, 0.0, -2.296], [-1.619, 2.805, -2.296], [-3.239, 0.0, -0.316], [0.0, 0.0, -0.316], [-1.619, 2.805, -0.316], [0.0, 1.87, 0.316], [-1.619, 4.675, 0.316], [-3.239, 1.87, 0.316], [0.0, 1.87, 2.296], [-1.619, 4.675, 2.296], [-3.239, 1.87, 2.296], [-3.239, 0.0, 2.929], [0.0, 0.0, 2.929], [-1.619, 2.805, 2.929], [-3.244, 0.0, 4.938], [-0.002, 0.002, 4.923], [-1.616, 2.802, 4.897], [-0.021, 1.87, 5.534], [-1.615, 4.654, 5.509], [-3.229, 1.887, 5.512], [-0.018, -0.024, 8.058], [-3.208, 1.921, 7.51], [-1.616, 4.623, 7.508], [-3.232, 0.02, 7.943], [-0.042, 1.871, 7.538], [-1.632, 2.806, 8.383], [-3.276, 0.14, 9.934], [-1.226, 3.935, 10.758], [-4.226, -1.216, 10.853], [-0.152, -0.007, 10.115], [-2.442, 1.8, 10.826], [-0.504, 2.359, 12.904], [-2.923, -1.846, 12.888], [-0.483, -0.45, 13.23], [-2.942, 0.926, 13.1], [-4.576, -1.898, 15.209], [-4.621, 0.865, 15.229], [-2.156, -0.564, 15.224], [-2.195, 2.239, 15.208], [-3.776, -0.492, 17.477], [-1.34, 3.693, 17.438], [-1.336, 0.896, 17.414], [-3.765, 2.298, 17.415], [-0.526, -0.523, 19.67], [-2.949, 0.883, 19.611], [-2.963, -1.934, 19.617], [-0.55, 2.276, 19.627]]}, "structure_relaxed_in_r2scan": {"lattice_angstrom": [[0.0, 5.61, 0.0], [-4.858, -2.805, 0.0], [-1.669, -3.42, 37.15]], "species": ["Nb", "Rh", "Rh", "Rh", "Nb", "Rh", "Zn", "Rh", "Zn", "O", "Nb", "O", "O", "Zn", "O", "O", "O", "Zn", "Zn", "Zn", "O", "O", "O", "Zn", "Zn", "Zn", "O", "O", "O", "Zn", "Zn", "Zn", "O", "O", "O", "Zn", "Zn", "Zn", "O", "O", "O", "Zn", "Zn", "Zn", "O", "O", "O", "Zn", "Zn", "Zn", "Zn", "O", "O", "Zn", "O", "Zn", "O", "Zn", "Nb", "O", "Zn", "Rh", "Rh", "Nb", "Rh", "Rh", "Rh", "Rh", "Nb", "Nb", "Rh", "Rh", "Rh", "Nb", "Rh", "Rh", "Rh"], "cartesian_positions_angstrom": [[-0.521, 0.12, -15.359], [-0.469, 2.889, -15.354], [-2.91, 1.498, -15.288], [-2.91, -1.354, -15.322], [-3.613, 0.04, -13.256], [-1.076, 1.394, -13.189], [-3.577, 2.844, -13.149], [-1.198, 4.203, -13.168], [0.11, 1.867, -10.001], [-3.223, -0.006, -10.884], [-1.486, 4.65, -10.859], [-1.555, 2.804, -10.412], [-4.771, 2.765, -10.374], [-3.14, 1.773, -9.965], [-1.636, -0.922, -8.294], [-3.21, 1.832, -8.05], [-4.815, -0.927, -8.074], [-0.042, -0.041, -7.541], [-1.594, 2.874, -7.53], [-3.16, -0.05, -7.443], [-3.225, -0.008, -5.49], [-0.0, -0.007, -5.557], [-1.61, 2.813, -5.549], [-0.003, 1.859, -4.911], [-1.6, 4.667, -4.888], [-3.231, 1.88, -4.914], [0.0, 1.87, -2.929], [-1.619, 4.675, -2.929], [-3.239, 1.87, -2.929], [-3.239, 0.0, -2.296], [0.0, 0.0, -2.296], [-1.619, 2.805, -2.296], [-3.239, 0.0, -0.316], [0.0, 0.0, -0.316], [-1.619, 2.805, -0.316], [0.0, 1.87, 0.316], [-1.619, 4.675, 0.316], [-3.239, 1.87, 0.316], [0.0, 1.87, 2.296], [-1.619, 4.675, 2.296], [-3.239, 1.87, 2.296], [-3.239, 0.0, 2.929], [0.0, 0.0, 2.929], [-1.619, 2.805, 2.929], [-3.26, 0.015, 4.926], [-0.017, 0.022, 4.911], [-1.628, 2.817, 4.89], [-0.034, 1.887, 5.559], [-1.63, 4.672, 5.522], [-3.242, 1.905, 5.522], [-0.047, 0.006, 8.092], [-3.244, 1.95, 7.5], [-1.644, 4.662, 7.499], [-3.258, 0.056, 7.978], [-0.074, 1.905, 7.55], [-1.676, 2.848, 8.383], [-3.282, 0.206, 9.956], [-1.172, 3.899, 10.739], [-4.131, -1.243, 10.854], [-0.17, 0.016, 10.133], [-2.393, 1.803, 10.83], [-0.491, 2.331, 12.87], [-2.89, -1.897, 12.882], [-0.488, -0.493, 13.205], [-2.926, 0.893, 13.095], [-4.562, -1.934, 15.201], [-4.598, 0.824, 15.216], [-2.155, -0.585, 15.215], [-2.174, 2.198, 15.192], [-3.774, -0.521, 17.453], [-1.334, 3.662, 17.42], [-1.324, 0.866, 17.407], [-3.765, 2.266, 17.409], [-0.521, -0.547, 19.668], [-2.94, 0.856, 19.602], [-2.966, -1.951, 19.605], [-0.538, 2.244, 19.62]]}}], "notes_on_the_results": {"notes": ["at electron barriers under 0.37 eV the Fermi level is inside r²SCAN's own conduction band, whose electrons may hold the barrier up", "in 1 of its 2 cells the two crystals have mixed, so the interface isn't abrupt: the barrier there is that of the mixed layer found, and not of the contact's own crystal and face, and the interface energy includes the heat of that reaction, as far as this thin cell and short search let it go", "the search could add or remove atoms at the chemical potentials given, as if from a reservoir, and the interface energy includes what that gained; had the two crystals been their only source, with pure elements left over, the same cells would give 1.86 J/m², or less if those elements reacted in turn"]}, "run_times": ["structure search with the learned potential PET-MAD, 2 runs (77 to 139 atoms): 303 to 734 s each on 16 vCPUs (AMD EPYC, Intel Xeon).", "r²SCAN relaxation in our DFT code, 2 runs (77 to 139 atoms): 142 to 182 s each on 16 vCPUs (AMD EPYC).", "r²SCAN single point in our DFT code (139 atoms): 767 s on 16 vCPUs (AMD EPYC).", "r²SCAN single point in our DFT code (77 atoms): 71 s on 16 vCPUs (AMD EPYC)."]}